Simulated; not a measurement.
{"formula": "CoSiO3", "space_group": "Pbca", "property": "effective masses", "method": {"name": "r²SCAN+U without spin–orbit coupling or phonons, as the bare bands' conductivity masses, averaged over each edge's carriers at 300 K", "program": "The DFT code and BoltzTraP2 26.3.1"}, "notes": ["A carrier's mass is the harmonic mean over directions.", "The distance to the next band is the least at one k-point, among the states within 0.1 eV of the edge.", "The moments are held in their order, which a real crystal may have lost at 300 K. Another order, even of nearly the same energy, can halve or double a heavy mass.", "Values are capped at 50 mₑ. A heavier mass is only rough, and the interpolation's noise can make it far too light.", "These masses can depend strongly on the U, and with the same U two codes differed by a quarter in one of our tests. Real carriers in such a crystal may hop as small polarons, which are left out.", "Coordinates of k are in the reciprocal axes of the conventional cell.", "The remaining notes are on the crystal's structure and ground state.", "The measured crystal that matches it was made under high pressure, and may be only metastable at normal pressure.", "In our tests on oxides, the gap in r²SCAN with a U missed measured ones by 0.5 eV on average, and was about as often too wide as too narrow.", "r²SCAN+U can choose the wrong magnetic order, or give one to a crystal that really has none."], "caution": "Some of these results are doubtful; see the notes after them.", "structure": {"cell": {"a": 5.207, "b": 18.344, "c": 8.915}, "sites": [["Co", "8c", 0.13, 0.1238, 0.1546], ["Co", "8c", 0.1393, 0.1233, 0.5122], ["Si", "8c", 0.0513, 0.728, 0.6596], ["Si", "8c", 0.2063, 0.0273, 0.8357], ["O", "8c", 0.0368, 0.684, 0.1619], ["O", "8c", 0.0555, 0.6909, 0.4971], ["O", "8c", 0.0955, 0.5525, 0.6981], ["O", "8c", 0.1758, 0.1965, 0.7304], ["O", "8c", 0.1902, 0.5679, 0.9827], ["O", "8c", 0.2071, 0.5613, 0.3401]], "relaxed_in": "r²SCAN+U (U = 2.3 eV on Co)", "starting_structure": "a measured one from the Crystallography Open Database"}, "values": {"electron_mass_mₑ": 38, "electron_masses_by_direction_mₑ": {"along a": 13, "along c": "over 50", "along b": "over 50"}, "electron_density_of_states_mass_mₑ": 25, "effective_density_of_conduction_states_at_300_K_per_cm3": 3.2e+21, "conduction_bottom_at": "zone-boundary point k = (0.5, 0, 0)", "distance_to_the_next_conduction_band_of_its_spin_eV": 0.0, "hole_mass_mₑ": 29, "hole_masses_by_direction_mₑ": {"along a": 14, "along c": 36, "along b": "over 50"}, "hole_density_of_states_mass_mₑ": 13, "effective_density_of_valence_states_at_300_K_per_cm3": 1.1e+21, "valence_top_at": "zone-boundary point k = (0, 0, 0.5)", "distance_to_the_next_valence_band_of_its_spin_eV": 0.0}, "ground_state": {"method": "r²SCAN+U", "program": "dft", "energy_above_hull_meV_per_atom": 6, "magnetic_order": "antiferromagnetic"}, "notes_on_the_results": {"notes": ["Electrons, whose edge lies at the zone-boundary point k = (0.5, 0, 0): 13.1 mₑ along a, 840 along c and 1300 along b, with a harmonic mean of 38.3. Their density-of-states mass, with all bands and valleys, is 25.1 mₑ. Two bands of one spin meet at the edge, to within 5 meV.", "Holes, whose edge lies at the zone-boundary point k = (0, 0, 0.5): 13.9 mₑ along a, 35.5 along c and 300 along b, with a harmonic mean of 28.9. Their density-of-states mass, with all bands and valleys, is 12.7 mₑ. Two bands of one spin meet at the edge, to within 5 meV.", "HSE06 puts the conduction bottom at zone-boundary point k = (0, 0, 0.5), so the electrons' masses may differ from these."], "on_the_method": {"known_error": "We have no test on magnets or on bands as narrow as its electrons' and holes', whose masses depend strongly on the functional and the U, and whose real carriers often hop as small polarons."}}, "run_times": {"this_property": ["r²SCAN+U single point with band energies, 6 runs (80 atoms, 48 k-points, spin-polarised): from 2.4 min (bands at 22 k-points) to 13 min (bands at 160 k-points) on 16 vCPUs (AMD EPYC), summing to 50 min.", "BoltzTraP2, band interpolation and Boltzmann transport (80 atoms, 36 bands, 22 irreducible k-points): 7 s on 4 vCPUs (AMD EPYC).", "Together these used 13 vCPU-hours."]}}